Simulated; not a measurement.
{"formula": "Hf2NbMn9", "space_group": "R-3m", "property": "altermagnetism and spin splitting", "method": {"name": "r²SCAN", "program": "dft", "known_error": "Its classing of a given order agreed with a second analysis for all 137 antiferromagnets in our tests, so it is as sure as the calculated order and structure."}, "notes": ["The values leave out spin–orbit coupling.", "The remaining notes are on the crystal's structure and ground state.", "r²SCAN can give a metal moments that are too large, or that the real one lacks, and can choose the wrong order.", "r²SCAN's large moments on Mn made several metals' volumes over 5% too large in our tests."], "caution": "The crystal's structure or ground state is in some doubt; see the notes after the results.", "structure": {"cell": {"a": 5.112, "c": 24.2}, "sites": [["Hf", "6c", 0, 0, 0.1389], ["Nb", "3a", 0, 0, 0], ["Mn", "3b", 0, 0, 0.5], ["Mn", "6c", 0, 0, 0.3362], ["Mn", "18h", 0.1619, 0.8381, 0.249]], "relaxed_in": "r²SCAN", "starting_structure": "a calculated one from the Alexandria database"}, "values": {"is_altermagnet": false, "largest_spin_moment_within_a_sphere_μB": 3.28}, "ground_state": {"method": "r²SCAN", "program": "dft", "energy_above_hull_meV_per_atom": 118, "magnetic_order": "antiferromagnetic"}, "notes_on_the_results": {"notes": ["In the calculated order, spins are opposed in 2/3 of the Mn3–Mn3 pairs at 2.48 Å and in all of the Mn2–Mn3 pairs at 2.49 Å. An element's sites are numbered as they come in the structure. The real crystal's pattern can be another.", "It isn't an altermagnet, since a translation takes one spin's atoms to the other's, which makes the two spins' bands the same at every k-point. None of the orders that were searched is one.", "The remaining notes are on the crystal's structure and ground state.", "In its magnetic order, a distortion strains the crystal by up to 1.9% and shifts atoms by up to 0.08 Å, which is averaged out in the structure that is given."]}}